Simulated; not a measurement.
{"formula": "Sc7SiS5", "space_group": "Cmcm", "property": "band gap", "method": {"name": "HSE06, without phonons or spin–orbit coupling", "program": "dft", "known_error": "In our tests HSE06 closed several narrow gaps, of up to 0.3 eV, and an optical one of 0.75 eV. A zero can also be false where the real crystal has a lower symmetry."}, "notes": ["The calculation keeps the crystal's symmetry, so it could miss a gap that needs orbitals or charges to order, or atoms to pair."], "structure": {"cell": {"a": 3.694, "b": 12.069, "c": 21.541}, "sites": [["Sc", "4c", 0, 0.4659, 0.25], ["Sc", "8f", 0, 0.0952, 0.6174], ["Sc", "8f", 0, 0.1854, 0.1787], ["Sc", "8f", 0, 0.3616, 0.5372], ["Si", "4c", 0, 0.8052, 0.25], ["S", "4a", 0, 0, 0], ["S", "8f", 0, 0.2752, 0.0725], ["S", "8f", 0, 0.4521, 0.6432]], "relaxed_in": "r²SCAN", "starting_structure": "a calculated one from the Alexandria database"}, "values": {"band_gap_eV": 0.0}, "ground_state": {"method": "r²SCAN", "program": "dft", "energy_above_hull_meV_per_atom": 15, "band_gap_eV": 0.0, "magnetic_order": "none"}, "run_times": {"this_property": ["HSE06 single point with band energies (26 atoms, 54 k-points, bands at 11 k-points): 8.2 min on 32 vCPUs (AMD EPYC)."]}}